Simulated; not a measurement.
{"formula": "Ca2Rh5Sn4", "space_group": "Fmmm", "property": "Mössbauer parameters", "of": {"nucleus": "119Sn"}, "method": {"name": "r²SCAN", "program": "dft", "known_error": "In our tests its isomer shifts missed 27 measured ones by 0.12 mm/s on average, and its splittings were typically a quarter off, and too large for tin(II)."}, "notes": ["The parameters are for atoms at rest. Velocities are for the γ ray of 23.87 keV. The splitting has the sign of eQVzz, for the excited level's tabulated quadrupole moment Q of −132 mb (Stone, IAEA, INDC(NDS)-0833, 2021).", "The isomer shift is against CaSnO₃ or SnO₂, from the density at the nucleus by a straight line that is fitted to the measured shifts of 27 sites. How well it ranks similar crystals hasn't been tested.", "Spin–orbit coupling is left out, which can move the gradients at and beside Sn. In our tests it moved some heavy elements' by next to nothing, and Bi's in Bi₂Se₃ by over half."], "structure": {"cell": {"a": 5.9, "b": 10.052, "c": 15.728}, "sites": [["Ca", "8i", 0, 0, 0.3858], ["Rh", "4a", 0, 0, 0], ["Rh", "8e", 0.25, 0.25, 0], ["Rh", "8f", 0.25, 0.25, 0.25], ["Sn", "16m", 0, 0.1615, 0.1289]], "relaxed_in": "r²SCAN", "starting_structure": "a calculated one from the Alexandria database"}, "values": {"sites": {"Sn": {"isomer_shift_mm_per_s": 1.75, "quadrupole_splitting_mm_per_s": 1.71, "Vzz_1e21_V_per_m2": -19.4, "asymmetry": 0.63, "Vzz_axis": "at 35° to its shortest bond (to Rh)"}}}, "ground_state": {"method": "r²SCAN", "program": "dft", "energy_above_hull_meV_per_atom": 54, "magnetic_order": "none"}, "notes_on_the_results": {"notes": ["By Löwdin's projections, Sn's valence shell holds 1.36 s and 2.74 p electrons, of which the p orbital along the axis of Vzz holds 0.99 electrons, and the two across it 0.88 each on average. These counts move charge from anions to cations, so they compare only between sites with like neighbours, and to about 0.03 electron. In our tests an imbalance of under 0.2 electron followed the gradient poorly. In a few test crystals an s electron was worth about +3.6 mm/s of shift, and a p electron −0.4."]}, "run_times": {"this_property": ["r²SCAN single point with electric field gradients, 2 runs (11 atoms): 13 s (448 k-points) and 17 s (768 k-points) on 16 vCPUs (AMD EPYC).", "r²SCAN single point (11 atoms, 448 k-points): 24 s on 16 vCPUs (AMD EPYC).", "Together these used 14 vCPU-minutes."]}}